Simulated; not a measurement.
{"material": "amorphous Si₆₁Ti₂₅Al₈Zr₆ oxide", "family": "silicate glasses and oxynitrides", "design": {"base": "Si", "second": "Ti", "second_percent": 25, "third": "Zr", "third_percent": 6, "fourth": "Al", "fourth_percent": 8, "nitrogen": 0}, "nominal_atomic_percent": {"Al": 2.7, "O": 66.22, "Si": 20.61, "Ti": 8.45, "Zr": 2.03}, "method": "One cell of this glass, which learned potentials quenched from the melt and DFT then relaxed. One cell's values scatter about the glass's. Springs kept the hot anions from pairing. So fast a quench leaves more disorder than a real glass has, and the composition may really crystallise or unmix. VASP then calculated the cells in r²SCAN+rVV10 at one k-point, without spin. A cell counts as relaxed if no force is over 0.15 eV/Å. A learned potential proposes how the ions follow a strain or a field, and directions in which it slides are pinned. That can leave one cell's modulus a fifth too high. The moduli are Voigt's averages, an upper bound. Neighbours are counted within 1.32 times the cation's usual distance to its three nearest anions, and their means are over the cations. The mean bond length averages each kind of bond's median. The formation energy is from the elements' crystals and molecules, whose runs had their own cutoff and k-meshes, with no correction. The electrons' responses are plain r²SCAN's. The spectrum is of independent electrons on a finer mesh, with the empty bands raised by HSE06's shift. Tauc's line is fitted where α is 30,000 to 200,000 per cm, and no gap is given where it ends well below the cells' lowest transitions. The index is at 633 nm, from ε∞ in a finite field, with that spectrum's dispersion.", "check_against_measurements": {"summary": "Against measurements on dense films and bulk glasses of oxides and oxynitrides, this method's mean error, and its root-mean-square error in a change, were: density 1% low and 5% (45 cases); Young's modulus 18% low and 21% (29 cases); index 1% high and 3% (34 cases); dielectric constant κ 3% low and 37% (76 cases); Tauc gap 13% low and 23% (31 cases, and 1 with no value). Over amorphous materials of all sorts, they were 1% high and 2% for 50 bond lengths, and 1% high and 13% for 53 coordination numbers. No formation energy or thermal conductivity was compared.", "properties": {"density": {"bar": "met", "least_change_taken_as_resolved": "12%"}, "Young's modulus": {"bar": "missed, with an error in a change of 21% (23% among films), against a bar of 11% and 64% for predicting no change", "least_change_taken_as_resolved": "26%"}, "refractive index": {"bar": "missed, with an error in a change of 4.1% among films, against a bar of 3.5% and 19% for predicting no change", "least_change_taken_as_resolved": "7%"}, "dielectric constant κ": {"bar": "missed, with an error in a change of 37% (45% among films), against a bar of 15% and 90% for predicting no change", "least_change_taken_as_resolved": "45%"}, "Tauc gap": {"bar": "missed, with an error in a change of 23%, against a bar of 9% and 39% for predicting no change", "least_change_taken_as_resolved": "26%"}, "mean bond length": {"bar": "missed, with an error in a change of 2.7% among films, against a bar of 2% and 22% for predicting no change", "least_change_taken_as_resolved": "4%"}, "mean coordination number": {"bar": "missed, with an error in a change of 13% (15% among films), against a bar of 10% and 69% for predicting no change", "least_change_taken_as_resolved": "17%"}}}, "atoms_in_the_cell": {"Al": 2, "O": 67, "Si": 21, "Ti": 9, "Zr": 2}, "density_g_per_cm3": 2.939, "youngs_modulus_gpa": 84.396, "mean_coordination": 4.471, "mean_bond_length_angstrom": 1.744, "formation_energy_ev_per_atom": -3.073, "static_dielectric_constant": 8.103, "refractive_index": 1.753, "tauc_gap_ev": 4.25, "bulk_modulus_gpa": 53.389, "shear_modulus_gpa": 34.126, "electronic_dielectric_constant": 2.988, "hse06_gap_between_levels_at_gamma_ev": 4.309, "failures": [], "structure_from_the_learned_potential": {"cubic_cell_side_angstrom": 10.997, "positions_angstrom": {"Al": [[3.114, 7.537, 10.464], [9.276, 7.25, 5.991]], "O": [[2.995, 10.548, 1.509], [4.86, 5.469, 7.644], [3.594, 2.626, 3.892], [2.111, 2.311, 1.704], [7.284, 3.386, 4.486], [10.399, 0.069, 6.661], [3.178, 5.847, 10.034], [2.833, 4.055, 6.311], [1.897, 10.518, 7.675], [2.35, 4.658, 2.964], [2.059, 0.457, 5.278], [5.168, 6.155, 4.576], [4.096, 9.182, 3.802], [0.215, 10.111, 9.565], [10.66, 7.301, 4.924], [4.044, 9.966, 6.288], [4.058, 6.889, 2.076], [5.223, 4.422, 2.59], [2.225, 0.928, 10.048], [8.201, 10.778, 8.208], [6.025, 8.466, 5.531], [8.877, 9.296, 2.63], [5.693, 5.563, 0.119], [7.814, 6.527, 5.373], [6.375, 10.128, 2.158], [6.637, 3.253, 0.557], [7.62, 5.262, 1.936], [7.516, 5.291, 8.663], [8.617, 10.902, 10.767], [6.262, 9.987, 9.926], [9.87, 3.697, 0.88], [6.889, 7.718, 3.213], [0.759, 9.033, 3.109], [5.656, 1.773, 2.771], [8.791, 3.956, 6.674], [9.747, 6.224, 7.587], [7.942, 0.878, 3.199], [1.792, 7.676, 0.701], [4.625, 1.708, 0.036], [10.583, 9.081, 0.882], [8.987, 8.723, 6.788], [5.014, 3.008, 5.835], [10.312, 10.882, 3.991], [2.516, 8.575, 9.248], [6.878, 1.501, 9.608], [10.686, 1.857, 10.146], [3.576, 1.662, 7.374], [9.494, 2.041, 5.025], [1.201, 2.604, 4.333], [10.71, 7.053, 10.085], [10.747, 0.309, 1.618], [2.243, 7.187, 3.821], [2.747, 3.534, 8.816], [5.859, 7.477, 9.375], [1.656, 8.906, 5.622], [5.392, 3.554, 9.182], [5.758, 10.98, 4.578], [10.554, 6.582, 1.671], [4.403, 8.503, 0.239], [9.664, 4.481, 4.152], [8.125, 10.865, 5.591], [1.17, 5.668, 8.365], [1.014, 2.149, 6.972], [0.426, 8.197, 7.836], [7.128, 8.231, 0.664], [0.999, 4.214, 10.531], [9.776, 4.099, 9.171]], "Si": [[8.762, 3.565, 5.1], [8.947, 10.292, 6.878], [0.99, 8.031, 4.438], [5.918, 8.551, 10.596], [7.387, 8.824, 2.156], [10.433, 9.905, 2.45], [2.047, 4.855, 9.475], [7.475, 0.009, 9.623], [6.478, 7.138, 4.691], [10.558, 3.436, 10.45], [6.265, 4.654, 1.305], [8.916, 0.593, 4.407], [5.021, 9.619, 5.049], [0.148, 7.6, 0.577], [0.046, 6.802, 8.516], [8.893, 4.804, 8.038], [2.202, 3.07, 3.11], [1.275, 9.344, 8.651], [2.464, 10.162, 6.179], [5.858, 2.495, 10.35], [6.389, 0.402, 3.145]], "Ti": [[5.829, 5.659, 9.263], [0.327, 1.233, 5.579], [10.402, 0.134, 10.837], [3.034, 1.11, 0.664], [2.926, 2.451, 5.66], [5.536, 3.144, 3.966], [4.387, 3.8, 7.466], [3.677, 5.916, 3.416], [2.16, 1.728, 8.433]], "Zr": [[9.506, 5.037, 2.247], [3.045, 8.691, 2.237]]}}, "structure_relaxed_by_dft": {"cubic_cell_side_angstrom": 10.958, "positions_angstrom": {"Al": [[3.118, 7.516, 10.426], [9.253, 7.184, 5.967]], "O": [[2.997, 10.519, 1.517], [4.808, 5.463, 7.609], [3.568, 2.665, 3.868], [2.086, 2.301, 1.674], [7.251, 3.36, 4.485], [10.367, 0.039, 6.627], [3.197, 5.824, 10.005], [2.789, 4.056, 6.286], [1.898, 10.49, 7.639], [2.287, 4.659, 2.908], [2.075, 0.454, 5.241], [5.161, 6.097, 4.55], [4.084, 9.148, 3.801], [0.161, 10.092, 9.477], [10.627, 7.251, 4.888], [4.052, 9.927, 6.29], [4.062, 6.851, 2.062], [5.191, 4.398, 2.556], [2.19, 0.872, 10.023], [8.179, 10.721, 8.18], [6.028, 8.421, 5.503], [8.86, 9.251, 2.611], [5.695, 5.57, 0.117], [7.797, 6.463, 5.336], [6.353, 10.084, 2.138], [6.631, 3.249, 0.546], [7.605, 5.239, 1.968], [7.471, 5.317, 8.636], [8.582, 10.901, 10.751], [6.228, 9.991, 9.9], [9.852, 3.675, 0.952], [6.869, 7.671, 3.182], [0.778, 9.0, 3.088], [5.615, 1.769, 2.742], [8.732, 3.896, 6.708], [9.722, 6.176, 7.553], [7.918, 0.884, 3.172], [1.793, 7.639, 0.699], [4.614, 1.701, 0.011], [10.564, 9.078, 0.858], [8.958, 8.654, 6.767], [4.986, 3.0, 5.823], [10.281, 10.835, 3.973], [2.49, 8.564, 9.237], [6.867, 1.529, 9.527], [10.678, 1.873, 10.115], [3.567, 1.662, 7.345], [9.447, 2.014, 5.034], [1.183, 2.588, 4.311], [10.666, 7.038, 10.04], [10.738, 0.331, 1.618], [2.25, 7.143, 3.804], [2.717, 3.503, 8.797], [5.772, 7.492, 9.317], [1.662, 8.87, 5.593], [5.355, 3.565, 9.147], [5.745, 10.951, 4.558], [10.5, 6.591, 1.68], [4.384, 8.495, 0.264], [9.653, 4.464, 4.214], [8.089, 10.784, 5.559], [1.182, 5.641, 8.34], [1.026, 2.138, 6.938], [0.436, 8.16, 7.78], [7.114, 8.2, 0.631], [0.998, 4.239, 10.541], [9.713, 4.112, 9.21]], "Si": [[8.722, 3.534, 5.126], [8.915, 10.223, 6.851], [0.998, 7.988, 4.413], [5.887, 8.548, 10.55], [7.371, 8.781, 2.13], [10.412, 9.881, 2.437], [2.051, 4.834, 9.463], [7.455, 0.033, 9.586], [6.465, 7.088, 4.659], [10.528, 3.441, 10.466], [6.258, 4.649, 1.297], [8.877, 0.575, 4.388], [5.022, 9.583, 5.041], [0.15, 7.582, 0.569], [0.054, 6.773, 8.477], [8.85, 4.789, 8.046], [2.167, 3.071, 3.075], [1.253, 9.319, 8.61], [2.474, 10.122, 6.148], [5.845, 2.499, 10.298], [6.363, 0.405, 3.116]], "Ti": [[5.78, 5.672, 9.219], [0.328, 1.208, 5.553], [10.373, 0.146, 10.8], [3.028, 1.101, 0.65], [2.894, 2.456, 5.64], [5.503, 3.139, 3.944], [4.362, 3.783, 7.436], [3.666, 5.866, 3.391], [2.147, 1.693, 8.407]], "Zr": [[9.492, 5.035, 2.306], [3.046, 8.654, 2.228]]}}, "run_times": ["melt and quench on the learned potential PET-MAD-S 1.6 (with VASP's single points, to correct its pressure), 6 runs (98 to 101 atoms): 4,873 to 5,704 s each on 4 vCPUs (AMD EPYC).", "r²SCAN+rVV10 relaxation in VASP, 6 runs (98 to 101 atoms): 684 to 1,617 s each on 16 vCPUs (AMD EPYC, Intel Xeon).", "r²SCAN response to a field in VASP, 4 runs (98 to 101 atoms): 1,531 to 1,934 s each on 16 vCPUs (AMD EPYC).", "r²SCAN+rVV10 force constants in VASP, 4 runs (98 to 101 atoms): 716 to 1,025 s each on 16 vCPUs (AMD EPYC).", "r²SCAN+rVV10 elastic constants in VASP, 6 runs (98 to 101 atoms): 747 to 1,355 s each on 16 vCPUs (AMD EPYC, Intel Xeon).", "HSE06 levels in VASP, 4 runs (98 to 101 atoms): 141 to 189 s each on 16 vCPUs (AMD EPYC, Intel Xeon).", "r²SCAN optical spectrum in VASP, 4 runs (98 to 101 atoms): 433 to 767 s each on 16 vCPUs (AMD EPYC, Intel Xeon).", "r²SCAN response to a field in VASP (again, by damped steps, as the Born charges had missed their sum rule) (101 atoms): 2,149 s on 16 vCPUs (AMD EPYC)."]}